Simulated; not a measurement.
{"material": "amorphous Al₂Si₂O₇ on 4H-SiC", "family": "amorphous insulators on GaN and silicon carbide", "design": {"channel": "4H-SiC", "host": "Al", "guest": "Si", "share": 0.5, "nitrogen": 0}, "what": "one cell of amorphous Al₂Si₂O₇", "formula": "Al22O77Si22", "method": "Quenched from the melt with the learned potential PET-MAD, which also gave the vibrations, and relaxed with its cell in r²SCAN (our DFT code). The gap with vibrations is from one snapshot, so its difference from the gap at rest is noisy. A gap is at Γ. It passes over one filled level for every 20 anions, and up to as many empty ones that are spread over fewer than ten atoms. The optical permittivity is from r²SCAN in VASP.", "check_against_measurements": {"summary": "Barriers for holes were compared with 18 photoemission values from three groups, mostly of simple oxides on GaN. A change of insulator within one group's values was 0.63 eV off, against 1.03 eV for predicting no change, but among the metal oxides alone it was hardly better than predicting no change. Barriers for electrons failed the same check (1.6 eV off, no better than no change), and oxynitrides, the interface's own dipole and the other properties are unchecked.", "properties": {"barrier for holes": {"bar": "missed, with an error in a change of 0.63 eV, where 0.5 was allowed and predicting no change gives 1.03", "least_change_taken_as_resolved": "0.65 eV"}}, "failed": {"barrier for electrons": "an error in a change of 1.63 eV, against a bar of 0.50 and 1.60 for predicting no change"}}, "known_limit": "Against 12 measured cases on GaN and SiC, ten of this method's conduction edges were within about 0.8 eV, as often high as low. MgO's was about 3 eV too low, and that of an oxide of Al and Ti 1.5 eV too high. So a change in the barrier for electrons between insulators was no better than predicting none.", "caveats": ["By our own rule, a cell is partly crystallised if its cations' strongest Bragg peak is over half a perfect crystal's. Glassy ones have 0.15 to 0.4 of it, and some lie between.", "The hybrid's gaps of these glasses can miss those of real films by about 2 eV either way. Silica's is 9.9 eV against a measured 8.9 (Afanas'ev and Stesmans, 2000), and MgO's barriers on GaN are 2.3 eV for holes and 0.1 for electrons, against a measured 1.2 and 2.8 (Supardan and colleagues, 2019)."], "quench_ps": 13.8, "partly_crystallised": false, "density_g_cm3": 2.424, "optical_permittivity_zz": 2.271, "gap_ev": {"r2scan": 4.987, "hse06": 6.086, "dielectric_dependent_pbe0": 8.791, "dielectric_dependent_pbe0_with_vibrations": 8.615}, "cations": {"Al": {"anions_around": 4.136, "median_bond_angstrom": 1.774}, "Si": {"anions_around": 4.0, "median_bond_angstrom": 1.614}}, "largest_force_left_ev_angstrom": 0.031, "structure_from_learned_potential": {"lattice_angstrom": [[11.835, 0.0, 0.0], [0.0, 11.835, 0.0], [0.0, 0.0, 11.835]], "sites_fractional": [["O", 0.2034, 0.8318, 0.4268], ["Al", 0.1218, 0.5849, 0.9437], ["Si", 0.2019, 0.4149, 0.7767], ["Al", 0.204, 0.965, 0.8358], ["Si", 0.6311, 0.5346, 0.9883], ["O", 0.2128, 0.0861, 0.7402], ["O", 0.299, 0.1929, 0.9212], ["O", 0.9121, 0.8171, 0.3924], ["O", 0.6953, 0.1142, 0.4222], ["Si", 0.204, 0.6939, 0.4242], ["O", 0.2797, 0.0258, 0.5108], ["Si", 0.0175, 0.2909, 0.5224], ["O", 0.3298, 0.9777, 0.9071], ["O", 0.4476, 0.7523, 0.6289], ["Si", 0.7987, 0.2539, 0.9336], ["Al", 0.6946, 0.3249, 0.6924], ["O", 0.8249, 0.6384, 0.841], ["Al", 0.5357, 0.6319, 0.3028], ["O", 0.9564, 0.0139, 0.7561], ["Si", 0.4244, 0.6442, 0.5478], ["O", 0.9269, 0.5512, 0.6134], ["O", 0.3571, 0.2127, 0.6219], ["O", 0.7037, 0.0473, 0.719], ["O", 0.6431, 0.5121, 0.2837], ["O", 0.2448, 0.6548, 0.3018], ["O", 0.8635, 0.578, 0.3883], ["Si", 0.843, 0.9312, 0.4027], ["O", 0.449, 0.5559, 0.2167], ["Si", 0.5276, 0.4478, 0.1978], ["O", 0.4732, 0.9414, 0.3788], ["O", 0.7677, 0.3866, 0.4175], ["O", 0.7394, 0.227, 0.5866], ["Si", 0.6174, 0.0854, 0.0358], ["O", 0.9338, 0.7947, 0.6995], ["O", 0.2545, 0.3328, 0.3121], ["O", 0.6269, 0.6511, 0.0641], ["O", 0.0995, 0.0831, 0.9087], ["O", 0.538, 0.2972, 0.6737], ["Al", 0.1153, 0.3628, 0.2933], ["Si", 0.661, 0.9569, 0.809], ["O", 0.5276, 0.0865, 0.576], ["O", 0.6617, 0.7025, 0.6852], ["Si", 0.5715, 0.8057, 0.643], ["Al", 0.7776, 0.2418, 0.4353], ["Si", 0.1862, 0.1767, 0.8475], ["O", 0.0912, 0.4748, 0.1998], ["Al", 0.7978, 0.7407, 0.747], ["Al", 0.6922, 0.0815, 0.5734], ["Si", 0.1645, 0.958, 0.4577], ["O", 0.8871, 0.0301, 0.3139], ["O", 0.7289, 0.3131, 0.8343], ["O", 0.1153, 0.0385, 0.3588], ["O", 0.6054, 0.7568, 0.2573], ["Al", 0.953, 0.9366, 0.6348], ["O", 0.4697, 0.1157, 0.7968], ["O", 0.577, 0.5514, 0.8659], ["Si", 0.8696, 0.5321, 0.9082], ["Al", 0.9833, 0.5429, 0.4802], ["O", 0.6269, 0.8561, 0.5305], ["O", 0.8387, 0.9718, 0.5363], ["O", 0.4823, 0.1135, 0.0207], ["O", 0.1845, 0.6495, 0.0548], ["Al", 0.0005, 0.1257, 0.3355], ["Al", 0.1598, 0.6193, 0.1914], ["O", 0.7996, 0.6647, 0.2093], ["Al", 0.8399, 0.8739, 0.9686], ["Al", 0.4263, 0.0553, 0.4518], ["O", 0.3223, 0.4069, 0.7204], ["O", 0.7015, 0.1849, 0.0016], ["O", 0.902, 0.1934, 0.8646], ["O", 0.1317, 0.2244, 0.5421], ["O", 0.4789, 0.3387, 0.2585], ["O", 0.9336, 0.2059, 0.4507], ["Si", 0.976, 0.455, 0.6946], ["O", 0.2922, 0.6407, 0.5179], ["Si", 0.6984, 0.7333, 0.1471], ["Al", 0.9076, 0.702, 0.3066], ["O", 0.5728, 0.4367, 0.0703], ["O", 0.8714, 0.3067, 0.0389], ["O", 0.6347, 0.9892, 0.9376], ["O", 0.0412, 0.4022, 0.4345], ["O", 0.9718, 0.5501, 0.0031], ["Al", 0.2325, 0.1391, 0.6001], ["O", 0.9615, 0.8046, 0.9268], ["Al", 0.4201, 0.3888, 0.6143], ["Al", 0.8803, 0.2921, 0.1815], ["O", 0.4074, 0.3878, 0.4681], ["Al", 0.9597, 0.5376, 0.1507], ["O", 0.9493, 0.3343, 0.6304], ["Al", 0.5905, 0.8604, 0.3828], ["O", 0.0131, 0.6651, 0.2131], ["O", 0.8922, 0.0099, 0.979], ["O", 0.0778, 0.6465, 0.447], ["O", 0.7604, 0.86, 0.8327], ["Si", 0.7767, 0.4834, 0.327], ["O", 0.1333, 0.8538, 0.7868], ["O", 0.477, 0.5392, 0.6254], ["Si", 0.9558, 0.0714, 0.8773], ["O", 0.7873, 0.2179, 0.2671], ["O", 0.1123, 0.4667, 0.686], ["O", 0.0757, 0.9584, 0.5601], ["O", 0.6455, 0.0482, 0.162], ["Si", 0.0269, 0.7733, 0.8128], ["O", 0.7553, 0.8351, 0.0815], ["O", 0.4014, 0.1787, 0.383], ["O", 0.5035, 0.6679, 0.4379], ["Al", 0.6039, 0.5585, 0.7203], ["O", 0.0179, 0.2504, 0.2465], ["O", 0.1401, 0.2887, 0.7955], ["Al", 0.7292, 0.0755, 0.2783], ["O", 0.5586, 0.8883, 0.7497], ["O", 0.9256, 0.4445, 0.8202], ["O", 0.7631, 0.4953, 0.985], ["Si", 0.4766, 0.1723, 0.6735], ["O", 0.7208, 0.9217, 0.3395], ["Si", 0.3815, 0.3095, 0.3585], ["Si", 0.3989, 0.0957, 0.9152], ["O", 0.1986, 0.4715, 0.8978], ["O", 0.0701, 0.6471, 0.8206], ["O", 0.8591, 0.4427, 0.2187], ["O", 0.6958, 0.4659, 0.6637]]}, "structure_after_r2scan": {"lattice_angstrom": [[11.637, -0.06, -0.058], [-0.06, 12.477, 0.11], [-0.058, 0.11, 11.529]], "sites_fractional": [["O", 0.1894, 0.8333, 0.4356], ["Al", 0.1326, 0.5822, 0.9419], ["Si", 0.2006, 0.4058, 0.7837], ["Al", 0.1975, 0.9744, 0.8503], ["Si", 0.6309, 0.5437, 0.99], ["O", 0.2045, 0.0878, 0.7492], ["O", 0.299, 0.1906, 0.9291], ["O", 0.9249, 0.8193, 0.3569], ["O", 0.7002, 0.1114, 0.4268], ["Si", 0.1936, 0.7016, 0.4293], ["O", 0.2885, 0.0268, 0.499], ["Si", 0.0138, 0.2871, 0.5229], ["O", 0.3281, 0.9855, 0.9186], ["O", 0.4462, 0.7463, 0.6356], ["Si", 0.7985, 0.2521, 0.9289], ["Al", 0.6823, 0.3323, 0.6885], ["O", 0.8338, 0.6352, 0.8302], ["Al", 0.5296, 0.6371, 0.3033], ["O", 0.96, 0.0138, 0.7587], ["Si", 0.413, 0.6451, 0.5552], ["O", 0.9248, 0.5352, 0.6083], ["O", 0.3372, 0.202, 0.622], ["O", 0.7121, 0.041, 0.7091], ["O", 0.6411, 0.5178, 0.285], ["O", 0.2428, 0.6684, 0.3066], ["O", 0.8643, 0.57, 0.3833], ["Si", 0.859, 0.9253, 0.3884], ["O", 0.4433, 0.5596, 0.2174], ["Si", 0.5245, 0.4587, 0.2005], ["O", 0.4837, 0.9582, 0.3718], ["O", 0.7644, 0.3818, 0.4105], ["O", 0.7259, 0.2383, 0.5839], ["Si", 0.6229, 0.0808, 0.0317], ["O", 0.9446, 0.7985, 0.7042], ["O", 0.2558, 0.3259, 0.3154], ["O", 0.6235, 0.655, 0.0632], ["O", 0.0961, 0.0868, 0.9214], ["O", 0.5255, 0.2973, 0.6755], ["Al", 0.1171, 0.359, 0.2943], ["Si", 0.6651, 0.9543, 0.8011], ["O", 0.5206, 0.0983, 0.578], ["O", 0.6652, 0.7037, 0.686], ["Si", 0.5724, 0.7994, 0.6384], ["Al", 0.7715, 0.2428, 0.4292], ["Si", 0.1832, 0.1768, 0.8541], ["O", 0.0998, 0.4719, 0.204], ["Al", 0.8038, 0.7452, 0.7496], ["Al", 0.6765, 0.1032, 0.5781], ["Si", 0.1704, 0.9594, 0.4563], ["O", 0.8911, 0.0349, 0.3071], ["O", 0.729, 0.3144, 0.8295], ["O", 0.1108, 0.0354, 0.3587], ["O", 0.5993, 0.7594, 0.2579], ["Al", 0.9698, 0.9355, 0.6392], ["O", 0.467, 0.12, 0.7991], ["O", 0.5774, 0.5587, 0.8636], ["Si", 0.872, 0.5336, 0.9049], ["Al", 0.986, 0.5337, 0.4752], ["O", 0.6229, 0.8377, 0.5174], ["O", 0.8713, 0.9487, 0.5247], ["O", 0.487, 0.1107, 0.0265], ["O", 0.1997, 0.6395, 0.0556], ["Al", 0.0014, 0.1292, 0.3378], ["Al", 0.1664, 0.6144, 0.1943], ["O", 0.7955, 0.6698, 0.2107], ["Al", 0.8423, 0.8728, 0.9715], ["Al", 0.4315, 0.0647, 0.4435], ["O", 0.3219, 0.3963, 0.7258], ["O", 0.7035, 0.1794, 0.9952], ["O", 0.899, 0.1856, 0.8648], ["O", 0.1247, 0.2156, 0.5369], ["O", 0.4794, 0.3509, 0.2586], ["O", 0.9266, 0.2074, 0.4501], ["Si", 0.9728, 0.4445, 0.6938], ["O", 0.2765, 0.6494, 0.5313], ["Si", 0.695, 0.7355, 0.1469], ["Al", 0.9134, 0.6941, 0.3027], ["O", 0.5709, 0.4491, 0.0708], ["O", 0.8689, 0.3087, 0.0347], ["O", 0.6353, 0.9916, 0.9292], ["O", 0.0413, 0.3971, 0.4353], ["O", 0.9803, 0.5462, 0.9981], ["Al", 0.2169, 0.1207, 0.5976], ["O", 0.9595, 0.7964, 0.9356], ["Al", 0.4229, 0.3996, 0.6194], ["Al", 0.8763, 0.2938, 0.1816], ["O", 0.4094, 0.3855, 0.4722], ["Al", 0.9672, 0.5267, 0.1482], ["O", 0.9477, 0.3277, 0.6344], ["Al", 0.5936, 0.8703, 0.3716], ["O", 0.015, 0.6492, 0.2072], ["O", 0.8925, 0.0028, 0.9819], ["O", 0.0661, 0.6476, 0.4429], ["O", 0.7632, 0.86, 0.8305], ["Si", 0.775, 0.4805, 0.3245], ["O", 0.1364, 0.8613, 0.8048], ["O", 0.466, 0.5437, 0.6332], ["Si", 0.9532, 0.07, 0.8807], ["O", 0.7828, 0.2167, 0.2655], ["O", 0.1112, 0.4583, 0.6897], ["O", 0.1019, 0.978, 0.5771], ["O", 0.6556, 0.0432, 0.1597], ["Si", 0.0354, 0.7741, 0.8231], ["O", 0.7478, 0.8353, 0.0791], ["O", 0.4163, 0.1872, 0.3791], ["O", 0.4874, 0.6575, 0.4398], ["Al", 0.6046, 0.565, 0.7168], ["O", 0.0176, 0.2526, 0.2474], ["O", 0.1366, 0.2865, 0.807], ["Al", 0.7357, 0.0741, 0.2805], ["O", 0.563, 0.8877, 0.7378], ["O", 0.9191, 0.4424, 0.821], ["O", 0.7648, 0.5058, 0.9879], ["Si", 0.4604, 0.1786, 0.6737], ["O", 0.7281, 0.9253, 0.3362], ["Si", 0.3867, 0.3108, 0.3608], ["Si", 0.3982, 0.0978, 0.9212], ["O", 0.1974, 0.4662, 0.9029], ["O", 0.0858, 0.6566, 0.8222], ["O", 0.8582, 0.4402, 0.2141], ["O", 0.6798, 0.466, 0.6566]]}, "run_times": ["r²SCAN and HSE06 on the channel's crystal in our DFT code (8 atoms): 8 s on 16 vCPUs (Intel Xeon).", "melt, quench and vibrations of the glass with PET-MAD, 6 runs (121 atoms): 1,973 to 2,787 s each on 4 vCPUs (AMD EPYC).", "r²SCAN relaxation of the glass in our DFT code, 6 runs (121 atoms): 88 to 274 s each on 16 vCPUs (AMD EPYC).", "levels of the glass in our DFT code, once with HSE06 and twice with dielectric-dependent PBE0, 6 runs (121 atoms): 221 to 248 s each on 16 vCPUs (AMD EPYC).", "melt and quench of the insulator on the channel with PET-MAD, 10 runs (290 atoms): 1,175 to 1,760 s each on 16 vCPUs (AMD EPYC).", "r²SCAN relaxation of the stack in our DFT code, 10 runs (386 atoms): 161 to 604 s each on 16 vCPUs (AMD EPYC, Intel Xeon)."]}